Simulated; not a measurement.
{"film": "amorphous In–Ga–Zn oxide (In:Ga:Zn = 1:1:4)", "defect": "one H in an oxygen vacancy", "method": "Plane-wave PAW DFT in VASP 6.6.1, with the potentials In_d, Ga_d_GW, Zn, O and H, at 450 eV, in a periodic amorphous cell of about 72 metal atoms, made self-consistent at the one k-point (¼, ¼, ¼). Each run begins with a rough one in PBEsol, which in a charged cell gives a BRMIX warning, as it starts from neutral atoms. Every run is a single point at a structure that r²SCAN relaxed in our DFT code, in a cell that a learned potential had quenched. A defect's structure is a minimum from a search about one site. It needn't be the lowest there, nor its charge the stable one. The cell has one defect for about 100 O, and a uniform background cancels any charge. Its O are matched to the perfect film's by the least movement, which also names any vacant site, and a distance from the defect is from the nearest of that site and its H. r²SCAN and LAK are meta-GGAs, and HSE06 is a screened hybrid. A hyperfine coupling, as ESR or ENDOR sees it, is between the cell's one unpaired electron and a nucleus, with the atoms at rest, scalar relativity and no spin–orbit coupling. It has an isotropic (Fermi contact) part and a dipolar one, and its principal values include both. The core's polarisation is included for O, and left out for the metals. The nuclear g-factors are 5.586 for ¹H, −0.758 for ¹⁷O, 1.231 for ¹¹⁵In, 1.344 for ⁶⁹Ga and 0.350 for ⁶⁷Zn, from PySCF's table. An atom's spin is that within its own sphere, so the atoms' spins add up to less than one, and H's small sphere holds only about 37% of a neutral H atom's. The spread is the share of the atoms over which the spin lies, by the participation ratio of their spins' sizes. The pattern's standard deviation is that in field of all the ESR lines together, resolved splittings included, from the couplings of all the cell's In, Ga and H, taken as those isotopes, over all directions, at a g of 2 and in a much greater field. It isn't one line's width, and where one nucleus gives most of it, ESR may see separate lines. In, Ga and Zn count as bonded to O within 2.65, 2.35 and 2.5 Å, and to H within 2.45, 2.2 and 2.25, and H to O within 1.3.", "film's_making": "The film is modelled by 6 cubic, periodic and stoichiometric cells of 156 atoms, with no surface and no hydrogen of their own. A learned potential cooled each from a melt, at 10 K/ps from 1,900 to 700 K, at no pressure. 2 more of this film's cells were dropped for beginning to crystallise. r²SCAN relaxed the cells to zero pressure, though a cube keeps a shear stress of about 1 GPa, and aged them: it put a vacancy (neutral, and +2) or a proton at each O, or a hydride beside each metal atom, relaxed, undid that and relaxed again, and kept any form that was over 0.04 eV lower with no O–O or metal–metal bond. A wider search can still find lower ones. A sputtered or ALD film isn't made so, and its structure may differ.", "known_errors": "Such a form is almost never the stable one, and many sites have none. Of about 2,100, 99% lay over the mean of the two neighbouring charges in HSE06, and a neutral H atom by 1.7 to 3.2 eV. In eight small radicals in r²SCAN, each element's largest principal values were on average within 3% of those of PySCF with all electrons. In another, whose spin lies in a p orbital of O, r²SCAN's isotropic part there was 50% too large, and HSE06's 4%. At a Zn with spin in its d shell, the core's term that is left out can exceed the isotropic coupling. In six defects' cells in r²SCAN, four k-points moved the largest isotropic coupling by at most 3%, though in three the gap closed, so a larger cell, which wasn't tried, might not hold the electron so. LAK's and HSE06's values are at r²SCAN's structure, and would differ at their own. No second code has repeated a film.", "lab_check": "Against the largest principal values at ten nuclei, of interstitial Zn in ZnSe, H in CaF₂, muonium in MgO and the radicals ZnH, GaO and InO, HSE06's median miss was 5%, with eight within 30%, which passes our bars of 15% and three quarters. r²SCAN's was 5%, and LAK's 6%. But the only Ga and In among them, in GaO and InO, were 46 and 68% too small in HSE06, 30 and 44% in r²SCAN, and 10 and 12% in LAK. We found no measured coupling of a vacancy, or in a film.", "series": "Hyperfine couplings: single H atoms in oxygen vacancies in amorphous In–Ga–Zn oxide (In:Ga:Zn = 1:1:4)", "cell": {"name": "cell 2, site 110", "atoms_with_no_defect": "In12 Ga12 Zn48 O84", "side_Å": 12.43, "film's_density_g/cm³": 5.7}, "charge": "0", "hydrogen_is": "H on metal", "metals_about_the_vacant_site_in_the_perfect_film": "Zn4", "atoms_within_4_Å_of_the_defect_or_described_below,_by_their_numbers_in_this_cell,_xyz_in_Å": "the vacant site: -0.06 -1.35 1.78; H 155: 0.00 0.00 0.00; Zn 58: 1.10 -1.87 2.59; Zn 27: -0.42 -1.14 -1.10; Zn 34: 1.01 1.35 0.36; Zn 60: -2.25 -1.94 1.57; O 115: -1.11 2.27 0.89; O 147: 2.40 -2.22 1.10; O 90: 2.58 0.43 -0.77; O 117: -2.50 -0.19 2.48; Zn 35: 2.33 -1.45 -0.71; O 101: -1.85 -2.18 -0.30; O 85: 1.86 -0.67 3.84; O 148: 1.04 -2.30 -1.88; Zn 62: -0.67 -3.98 3.39; Zn 66: -1.41 1.41 2.53; O 75: -0.98 -0.68 -3.00; O 95: -2.35 -3.60 2.58; Zn 68: -2.60 2.09 -0.29; O 76: 1.86 1.92 2.02; O 72: 1.51 2.91 -0.74; Zn 59: 0.27 -0.25 4.98; O 128: 0.84 -3.40 4.49; O 111: 0.45 -4.92 1.48; O 142: -0.38 1.43 4.14; Zn 25: 2.18 -4.20 1.19; Zn 37: 2.54 1.29 -2.52; O 120: -1.46 -1.13 5.42; Zn 28: 3.13 0.72 2.73; Zn 71: 0.77 -3.61 -5.98", "about_this_form": ["In r²SCAN this form's highest filled level lies over the conduction edge or within 0.3 eV of it, so in a larger cell the band may take its electrons."], "electrons": "one more than O²⁻, OH⁻, H⁻ and H₂ need", "spin's_spread": {"r²SCAN": 0.053, "LAK": 0.048, "HSE06": 0.043}, "atom_with_the_most_spin_in_its_sphere": {"r²SCAN": "Zn 58", "LAK": "Zn 58", "HSE06": "Zn 58"}, "nuclei,_which_are_any_H_and_the_atoms_with_the_most_spin_or_contact_density": [{"nucleus": "¹H of atom 155", "neighbours_(and_how_many_O_each_metal_has)": "Zn at 1.64 Å (3 O), Zn at 1.73 Å (4 O); nearest O at 2.68 and 2.73 Å", "spin_in_s,_p_and_d": {"r²SCAN": "0.006 0.000 0.000", "LAK": "0.006 0.000 0.000", "HSE06": "0.004 0.000 0.000"}, "isotropic_coupling_MHz": {"r²SCAN": 21.8, "LAK": 22.4, "HSE06": 16.9}, "principal_values_MHz": {"r²SCAN": [20.2, 20.6, 24.6], "LAK": [20.8, 21.2, 25.3], "HSE06": [15.1, 15.4, 20.1]}}, {"nucleus": "⁶⁷Zn of atom 58", "neighbours": "O at 1.89, 2.01 and 2.46 Å; nearest metal Zn at 2.87 Å", "from_the_defect_Å": 1.51, "in_the_perfect_film": "O at 1.90, 1.93, 2.06 and 2.10 Å; nearest metal Zn at 2.68 Å", "moved_from_there_Å": 0.41, "spin_in_s,_p_and_d": {"r²SCAN": "0.121 0.060 -0.003", "LAK": "0.130 0.065 -0.005", "HSE06": "0.129 0.061 -0.001"}, "isotropic_coupling_MHz": {"r²SCAN": 564, "LAK": 585, "HSE06": 585}, "principal_values_MHz": {"r²SCAN": [554, 556, 582], "LAK": [575, 577, 605], "HSE06": [574, 576, 603]}}, {"nucleus": "¹⁷O of atom 85", "neighbours_(and_how_many_O_each_metal_has)": "Zn at 1.89 Å (3 O), Zn at 1.95 Å (4 O), Zn at 1.99 Å (4 O), Zn at 2.19 Å (4 O)", "from_the_defect_Å": 2.89, "in_the_perfect_film": "Zn at 1.93 Å (4 O), Zn at 1.94 Å (4 O), Zn at 1.97 Å (4 O), Zn at 2.13 Å (4 O)", "moved_from_there_Å": 0.15, "spin_in_s,_p_and_d": {"r²SCAN": "0.005 0.038 0.000", "LAK": "0.005 0.043 0.000", "HSE06": "0.006 0.036 0.000"}, "isotropic_coupling_MHz": {"r²SCAN": -46.3, "LAK": -47.0, "HSE06": -49.1}, "principal_values_MHz": {"r²SCAN": [-38.0, -38.7, -62.1], "LAK": [-38.9, -39.4, -62.9], "HSE06": [-41.0, -41.7, -64.6]}}, {"nucleus": "¹⁷O of atom 95", "neighbours_(and_how_many_O_each_metal_has)": "Zn at 1.90 Å (4 O), Zn at 1.95 Å (4 O), Zn at 1.97 Å (4 O), Zn at 2.10 Å (4 O)", "from_the_defect_Å": 3.32, "in_the_perfect_film": "Zn at 1.89 Å (4 O), Zn at 1.97 Å (4 O), Zn at 1.97 Å (4 O), Zn at 2.08 Å (4 O)", "moved_from_there_Å": 0.26, "spin_in_s,_p_and_d": {"r²SCAN": "0.005 0.031 0.000", "LAK": "0.005 0.035 0.000", "HSE06": "0.006 0.029 0.000"}, "isotropic_coupling_MHz": {"r²SCAN": -46.1, "LAK": -45.8, "HSE06": -48.6}, "principal_values_MHz": {"r²SCAN": [-39.7, -40.0, -58.7], "LAK": [-39.4, -39.5, -58.3], "HSE06": [-42.4, -42.6, -60.9]}}, {"nucleus": "⁶⁷Zn of atom 62", "neighbours": "O at 1.90, 1.95, 2.02 and 2.41 Å; nearest metal Zn at 2.74 Å", "from_the_defect_Å": 3.15, "in_the_perfect_film": "O at 1.97, 1.97, 2.03 and 2.06 Å; nearest metal In at 3.07 Å", "moved_from_there_Å": 1.17, "spin_in_s,_p_and_d": {"r²SCAN": "0.007 0.006 0.013", "LAK": "0.006 0.005 0.014", "HSE06": "0.009 0.007 0.012"}, "isotropic_coupling_MHz": {"r²SCAN": 32.4, "LAK": 25.2, "HSE06": 37.8}, "principal_values_MHz": {"r²SCAN": [28.1, 32.8, 36.1], "LAK": [20.7, 25.4, 29.4], "HSE06": [33.7, 37.8, 42.0]}}, {"nucleus": "⁶⁷Zn of atom 60", "neighbours": "O at 1.92, 1.95, 1.99 and 2.12 Å; nearest metal Ga at 2.87 Å", "from_the_defect_Å": 2.28, "in_the_perfect_film": "O at 1.89, 1.95, 2.02 and 2.05 Å; nearest metal Zn at 2.70 Å", "moved_from_there_Å": 0.44, "spin_in_s,_p_and_d": {"r²SCAN": "0.003 0.004 0.007", "LAK": "0.002 0.003 0.008", "HSE06": "0.004 0.005 0.006"}, "isotropic_coupling_MHz": {"r²SCAN": 15.3, "LAK": 8.6, "HSE06": 17.8}, "principal_values_MHz": {"r²SCAN": [13.3, 13.8, 18.8], "LAK": [6.3, 6.9, 12.7], "HSE06": [15.7, 16.2, 21.5]}}, {"nucleus": "⁶⁷Zn of atom 71", "neighbours": "O at 1.97, 1.98, 1.99 and 2.01 Å; nearest metal Ga at 2.83 Å", "from_the_defect_Å": 5.25, "in_the_perfect_film": "O at 1.90, 1.93, 2.01 and 2.06 Å; nearest metal Ga at 2.77 Å", "moved_from_there_Å": 0.32, "spin_in_s,_p_and_d": {"r²SCAN": "0.006 0.004 0.000", "LAK": "0.006 0.003 0.000", "HSE06": "0.006 0.004 0.000"}, "isotropic_coupling_MHz": {"r²SCAN": 29.2, "LAK": 25.7, "HSE06": 27.1}, "principal_values_MHz": {"r²SCAN": [28.5, 28.6, 30.4], "LAK": [25.1, 25.2, 27.0], "HSE06": [26.5, 26.5, 28.4]}}], "ESR_pattern's_standard_deviation_mT": {"whole": {"r²SCAN": 8.3, "LAK": 5.4, "HSE06": 5.7}, "without_the_nucleus_that_adds_most": {"r²SCAN": 7.2, "LAK": 4.6, "HSE06": 4.8}}, "run_times": ["r²SCAN single point with spin, and hyperfine couplings, in VASP (156 atoms): 1,988 s on 16 vCPUs (AMD EPYC).", "LAK single point with spin, and hyperfine couplings, in VASP (156 atoms): 1,779 s on 16 vCPUs (Intel Xeon).", "HSE06 single point with spin, and hyperfine couplings, in VASP (156 atoms): 2,237 s on 32 vCPUs (Intel Xeon)."]}